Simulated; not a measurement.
{"what": "Modifying a surface, as before an etch: added Cl, on bare β-Si₃N₄(10-10)", "coverage": "8 Cl atoms in the cell, which is 6.0 per nm², or 4/3 for each (1×1) cell of the unreconstructed face", "series": "The coverage changes, through 2, 4, 6, 8, 12 and 18 in the cell.", "method": "Plane-wave PAW DFT in our DFT code, with a smooth cutoff centred on 570 eV, a Γ-centred 2×2 mesh, a dipole correction, and Gaussian smearing of 0.02 eV, extrapolated to zero. Slabs and gases were relaxed in r²SCAN+rVV10. RPBE, rev-vdW-DF2 and HSE06 are single points on the r²SCAN+rVV10 structures and lattice, and of those only rev-vdW-DF2 has dispersion. The cell keeps the untreated lattice, so a modified layer can be strained. Energies have no zero-point, thermal or spin–orbit terms, and none is a barrier. Each slab's energy had a search for lower electronic states, spin-polarised ones included (a lighter one in HSE06). Each gas is the lowest of a few shapes, in each functional's own lowest spin, which needn't be the measured ground state.", "starting_surface": "H₁₂N₄₈Si₃₆, over 132.4 Å². The slab was cut from the bulk crystal, with six planes of Si. Its lowest layers are held at the bulk's places, and their cut bonds are capped with H. Its top was annealed with the learned potential PET-MAD-S 1.6, and r²SCAN+rVV10 then chose among several forms. This is the cleaved face, on which half of the threefold Si atoms have sunk towards a fourth N. It has states in the gap.", "search": "Basin hopping with short anneals, on the learned potentials PET-MAD-XS and PET-MAD-S (1.6), which have no spin, tried 7,606 structures, with the added atoms on the surface, in its bonds and beneath it. From the lowest, 200 more were tried on another learned potential. The surface's own atoms could move, but none was added or lost. A structure didn't count if a molecule had come off, if two like added atoms had bonded, if one lay among the held atoms, or if it stood over 6 Å above the starting top. DFT calculated 20 of them and relaxed 9, with PET-MAD-S choosing the optimiser's steps. DFT ranked them without spin, apart from the few that had a search for lower states, and then tried 4 of the others again with spin. The lowest in this cell needn't be the real surface's form, nor one that it can reach.", "known_errors": "This surface's values haven't been checked against measurements. On elemental metals, r²SCAN+rVV10 overbound 14 measured adatoms by a mean 12% of their bonds (0.41 eV), and RPBE erred by 5%. Against nine measured enthalpies of reactions among main-group gases, the bare electronic energies were off by a mean 2% (0.16 eV) in r²SCAN+rVV10, 8% in RPBE, 5% in rev-vdW-DF2 and 2% in HSE06. Against four of tungsten's fluorides, which also lack spin–orbit coupling, r²SCAN+rVV10 overbound by a mean 7% (0.9 eV). Removal energies haven't been checked against measurements, and aren't etch rates. They can jump by several eV between coverages, with how well the hole heals. Of about 1,600 whose remaining atoms another calculation also reached, a fifth were over 10% lower with the rest in its lowest known form. RPBE's removal energies can be far below the others'. In one test each on Si, TiN and HfO₂, relaxing the slabs in RPBE at its own volume raised them by 1, 5 and 19% (up to 0.65 eV), which closed under a fifth of that difference. A second search, twice as hard and from another seed, ended over 0.05 eV a cell above or below the first in 3 of 78 plain overlayers, and in 33 of 76 rebuilt layers. Those 33 differed by a median 3% of the mean reaction energy (0.04 eV), and four by over 10%. On the same structures and one k-point, VASP differed from our DFT code by a mean 0.7% in both 173 reaction energies (0.01 eV) and 100 removal energies (0.03 eV). Lower structures can still have been missed. A rebuilt layer's shift of levels depends on the structure that its search ended in, which all the methods share. In 76 such layers a second search moved it by a mean 22% (0.24 eV) in r²SCAN+rVV10, and by up to 2 eV, with a change of sign. It moved 78 plain overlayers' shifts by a mean 4%, and seven of those by 0.05 to 0.5 eV.", "lowest_structure_in_r²SCAN+rVV10": "Back bonds broken in the cell: 3. Added atoms that lie beneath a neighbour: 0. New bonds among the surface's own atoms: 2 N–N.", "reaction_energies_eV (negative is downhill)": [{"reaction": "1/2 Cl₂(g) → Cl(surface)", "mean_from_the_starting_surface": {"r²SCAN+rVV10": -2.26, "RPBE": -1.83, "rev-vdW-DF2": -2.13, "HSE06": -2.1}, "methods_on_its_sign": "they agree", "mean_from_6_to_8_in_the_cell": {"r²SCAN+rVV10": -1.05, "RPBE": -0.5, "rev-vdW-DF2": -1.04, "HSE06": -0.89}}, {"reaction": "Cl(g) → Cl(surface)", "mean_from_the_starting_surface": {"r²SCAN+rVV10": -3.57, "RPBE": -3.12, "rev-vdW-DF2": -3.55, "HSE06": -3.4}, "methods_on_its_sign": "they agree"}, {"reaction": "HCl(g) → Cl(surface) + 1/2 H₂(g)", "mean_from_the_starting_surface": {"r²SCAN+rVV10": -1.3, "RPBE": -0.92, "rev-vdW-DF2": -1.27, "HSE06": -1.12}, "methods_on_its_sign": "they agree"}], "taking_off_an_atom": {"about": "The energy to take one atom of the surface into the gas, alone or with ligands from within 5 Å. PET-MAD-S ranked up to 12 unlike atoms that have enough within that reach, mostly with only their own and the nearest others, and DFT relaxed what the easiest of those left behind. That had no further search, so each value is an upper bound on its reaction's energy in this cell. A lone atom was taken from a modified site. Bonds and moves are net changes, since a like atom can drop into the hole. Only these products were tried.", "from_this_surface": [{"leaves_as": "SiCl₄(g)", "its_unpaired_electrons_in_r²SCAN+rVV10": 0, "energy_eV": {"r²SCAN+rVV10": 6.06, "RPBE": 3.89, "rev-vdW-DF2": 5.82, "HSE06": 5.5}, "methods_on_the_sign": "they agree", "bonds_cut": {"Cl–N": 1, "Si–Cl": 2, "Si–N": 3}, "its_ligands": "It had 1 of its 4 ligands, and took 3 from other atoms.", "atoms_tried": 2, "largest_move_of_the_rest_Å": 0.8}]}, "the_modified_layer": {"about": "All in r²SCAN+rVV10, as means over each group. For the surface's own atoms, two numbers are the values before and after the modification. Bonds are judged by distance. A back bond joins two of the starting surface's atoms, other than H and terminal groups, and counts as broken once it's 25% longer or another atom has gone into it. ICOHP (more negative for a stronger covalent bond, and not a bond energy) and the bond order ICOBI come from our DFT code's own, still provisional projection, and compare only between bonds of the same elements. Bader's charges are left out where their basins are in doubt. Löwdin's depend on the projection, and show only trends.", "added_atoms": [{"atoms": "6 Cl, bonded to 1 Si", "height_over_those_Å": 2.0, "Bader_charge_e": -0.78, "Löwdin_charge_e": -0.21, "Cl–Si": {"length_Å": 2.031, "ICOHP_eV": -7.91, "ICOBI": 0.9}}, {"atoms": "2 Cl, bonded to 1 N", "height_over_those_Å": 1.72, "Bader_charge_e": 0.06, "Löwdin_charge_e": 0.13, "Cl–N": {"length_Å": 1.727, "ICOHP_eV": -7.63, "ICOBI": 0.96}}], "lowest_and_highest_added_atom_over_the_starting_top_Å": [1.65, 2.53], "mean_distance_to_the_nearest_like_added_atom_Å": {"Cl": 3.2}, "the_surface's_atoms": [{"atoms": "2 N, bonded to 1 Cl of the added atoms", "rise_Å": -0.07, "Bader_charge_e": [-2.28, -1.69], "change_of_Löwdin_charge_e": 0.2, "back_bonds_an_atom": {"before": 2.0, "kept": 2.0}, "kept_back_bonds": {"to": "Si", "length_Å": [1.614, 1.735], "ICOHP_eV": [-10.63, -8.05], "ICOBI": [1.145, 0.755]}}, {"atoms": "6 Si, bonded to 1 Cl of the added atoms", "rise_Å": 0.79, "Bader_charge_e": [3.12, 3.17], "change_of_Löwdin_charge_e": -0.11, "back_bonds_an_atom": {"before": 3.5, "kept": 3.0, "broken": 0.5}, "kept_back_bonds": {"to": "N", "length_Å": [1.666, 1.734], "ICOHP_eV": [-9.27, -7.94], "ICOBI": [0.964, 0.789]}}], "broken_back_bonds_in_the_cell": 3}, "levels_eV": {"about": "The edges are the highest filled and lowest empty levels on the mesh, from the vacuum over the top face. The whole slab's are often states of its untreated back, so the upper half's take only levels with a third or more of their weight above about the starting slab's middle, and can jump by 1 eV or more as a level crosses that share. They are a thin slab's, which may be surface states, and aren't the bulk's ionisation energy or electron affinity.", "edges": {"r²SCAN+rVV10": {"before": {"whole_slab": [-5.14, -3.24], "upper_half": [-5.14, -3.24]}, "after": {"whole_slab": [-6.37, -3.23], "upper_half": [-6.37, -3.23]}}, "HSE06": {"before": {"whole_slab": [-5.7, -2.94], "upper_half": [-5.7, -2.94]}, "after": {"whole_slab": [-7.05, -2.78], "upper_half": [-7.05, -2.78]}}}, "rise_of_the_vacuum_level_over_the_held_atoms'_potential": {"r²SCAN+rVV10": 0.09, "RPBE": 0.13, "rev-vdW-DF2": 0.03, "HSE06": 0.08}}, "other_structures": {"others_that_r²SCAN+rVV10_relaxed_to_within_0.01_to_0.2_eV_a_cell": 2}, "structure": {"about": "Relaxed in r²SCAN+rVV10, in Cartesian Å, and without its 36 deepest atoms.", "cell": [[11.558, 0.0, 0.0], [-1.572, 11.451, 0.0], [0.0, 0.0, 26.0]], "added": ["Cl 1.63 9.58 10.91", "Cl 5.61 5.40 10.90", "Cl 10.07 1.50 10.90", "Cl 7.58 3.15 10.83", "Cl 3.07 6.96 10.79", "Cl -1.16 10.64 10.79", "Cl 1.87 3.18 10.03", "Cl 6.84 8.93 10.03"], "others": ["Si 1.37 9.29 8.90", "Si 5.65 5.34 8.87", "Si 10.01 1.54 8.87", "Si 7.88 3.50 8.86", "Si 3.40 7.23 8.81", "Si -0.94 11.02 8.81", "N 7.29 5.07 8.41", "N 9.51 3.13 8.41", "N 2.96 8.83 8.35", "N 0.70 10.80 8.35", "N 6.87 9.03 8.31", "N 1.93 3.26 8.31", "N 5.02 6.86 8.31", "N 0.04 1.12 8.31", "N 4.59 4.10 8.21", "N 8.91 0.34 8.21", "N 0.33 8.10 8.21", "N 4.26 11.40 8.20", "N -0.73 5.67 8.20", "N 4.64 0.99 8.20", "N 9.63 6.71 8.19", "N 9.56 9.81 8.13", "N 2.34 6.04 8.13", "N 6.90 2.38 8.03", "Si 0.73 6.50 7.68", "Si 10.24 8.28 7.68", "Si 7.95 10.23 7.68", "Si 2.97 4.49 7.68", "Si 7.30 0.76 7.67", "Si 5.23 2.56 7.67", "Si 5.96 7.93 7.32", "Si 0.98 2.19 7.32", "Si 10.34 4.20 7.32", "Si 8.25 6.02 7.32", "Si 3.78 9.93 7.31", "Si 3.26 0.31 7.30", "N 7.13 7.02 6.40", "N -0.08 3.23 6.40", "N 2.14 1.30 6.39", "N 4.92 8.96 6.39", "N 9.15 4.94 6.32", "N 2.60 10.68 6.31", "N 7.85 10.12 5.96", "N 2.87 4.39 5.96", "N 0.70 6.34 5.94", "N 10.08 8.25 5.94", "N 5.07 2.52 5.93", "N 7.27 0.60 5.93", "Si 6.14 1.52 5.00", "Si 6.75 11.06 5.00", "Si 3.95 3.42 5.00", "Si 8.94 9.15 5.00", "Si -0.43 7.24 5.00", "Si 1.76 5.33 5.00", "Si 2.61 10.73 4.63", "Si 4.80 8.82 4.63", "Si 2.00 1.19 4.63", "Si 6.99 6.91 4.63", "Si 9.18 5.00 4.63", "Si -0.19 3.10 4.63"]}, "run_times": ["r²SCAN+rVV10 relaxation of the starting surface in our DFT code, with other functionals' single points (96 atoms): 328 s on 16 vCPUs (AMD EPYC).", "r²SCAN+rVV10 relaxations of a gas in our DFT code, with other functionals' single points, 5 runs (1 to 5 atoms): 29 to 291 s each on 8 vCPUs (AMD EPYC).", "relaxations with the treatment undone, on the learned potential PET-MAD-S (1.6): 24 s on 16 vCPUs (AMD EPYC 9755).", "HSE06 single points in our DFT code, from r²SCAN+rVV10's states, 2 runs (96 to 104 atoms): 635 to 1,569 s each on 32 vCPUs (Intel Xeon).", "basin hopping on the learned potentials PET-MAD-XS and PET-MAD-S (1.6), 2 runs (104 atoms): 2,210 to 2,246 s each on 16 vCPUs (AMD EPYC).", "random changes to structures, with no calculation: 13 s on 4 vCPUs (AMD EPYC).", "relaxations with a learned potential, and not DFT (104 atoms): 19 s on one shared H100.", "r²SCAN+rVV10 relaxations of a coverage's candidates in our DFT code, with other functionals' single points, 2 runs (104 atoms): 1,522 to 3,260 s each on 16 vCPUs (Intel Xeon, Intel Xeon 6975P-C).", "r²SCAN+rVV10 relaxations of the surfaces that products leave behind, in our DFT code, with other functionals' single points (99 atoms): 1,794 s on 16 vCPUs (Intel Xeon)."]}